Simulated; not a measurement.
{"formula": "TbFe2Al10", "space_group": "Cmcm", "property": "electric field gradients and quadrupole couplings", "method": {"name": "r²SCAN", "program": "our DFT code", "known_error": "In our tests on 74 crystals, none a known magnet or with a U, 83 quadrupole couplings lay typically 10% from the measured ones, but small ones can be far off, and in four salts with nearly degenerate d orbitals Fe's Mössbauer splittings were mostly 1.6 to 3 times too large."}, "notes": ["The gradients are for atoms at rest. Vzz is the tensor's principal value of largest size. A coupling is the size of eQVzz/h, for the isotope's tabulated quadrupole moment Q (Stone, IAEA, INDC(NDS)-0833, 2021). A site's number counts its element's sites in the structure's order.", "The gradients are those of the magnetic state, whose order, uneven filling of the orbitals or slight distortion can give a site a gradient or an asymmetry that the structure's symmetry forbids. Where it makes a site's atoms differ, the largest is given. An NQR line leaves out the hyperfine field of that order, which would split it.", "In our tests on five metals of lanthanides with 4f in the core, each relaxed in both codes, our DFT code's and VASP's gradients at atoms other than the lanthanide and Pt differed by up to a quarter, and small ones and their asymmetries by more.", "Any hyperfine field from the 4f moments of Tb is left out.", "The remaining notes are on the crystal's structure and ground state.", "Tb is calculated as trivalent, with its 4f electrons held in the core, so their moment and levels are left out. Its PAW file is pslibrary's, regenerated with an added f projector that was set by agreement with VASP."], "caution": "Some of these results are doubtful; see the notes after them.", "structure": {"cell": {"a": 8.882, "b": 10.088, "c": 8.915}, "sites": [["Tb", "4c", 0, 0.1247, 0.25], ["Fe", "8d", 0.25, 0.25, 0], ["Al", "8e", 0.2275, 0, 0], ["Al", "8f", 0, 0.1598, 0.5973], ["Al", "8f", 0, 0.3756, 0.0509], ["Al", "8g", 0.1505, 0.6287, 0.25], ["Al", "8g", 0.2282, 0.3603, 0.25]], "relaxed_in": "r²SCAN", "starting_structure": "a calculated one from the Materials Project"}, "values": {"sites": {"Tb": {"Vzz_1e21_V_per_m2": null}, "Fe": {"Vzz_1e21_V_per_m2": 0.9, "asymmetry": 0.47}, "Al1": {"Vzz_1e21_V_per_m2": -3.36, "asymmetry": 0.03, "Vzz_axis": "along b (towards a neighbouring Fe)", "isotope": "27Al", "quadrupole_coupling_size_MHz": 11.9, "highest_NQR_line_MHz": 3.57}, "Al2": {"Vzz_1e21_V_per_m2": 2.31, "asymmetry": 0.15, "Vzz_axis": "at 67° to its shortest bond (to Al)", "isotope": "27Al", "quadrupole_coupling_size_MHz": 8.17, "highest_NQR_line_MHz": 2.44}, "Al3": {"Vzz_1e21_V_per_m2": 2.86, "asymmetry": 0.12, "Vzz_axis": "at 45° to its shortest bond (to Al)", "isotope": "27Al", "quadrupole_coupling_size_MHz": 10.1, "highest_NQR_line_MHz": 3.04}, "Al4": {"Vzz_1e21_V_per_m2": -0.62, "asymmetry": 0.68, "Vzz_axis": "towards a neighbouring Al", "isotope": "27Al", "quadrupole_coupling_size_MHz": 2.2, "highest_NQR_line_MHz": 0.613}, "Al5": {"Vzz_1e21_V_per_m2": 2.62, "asymmetry": 0.76, "Vzz_axis": "along a", "isotope": "27Al", "quadrupole_coupling_size_MHz": 9.28, "highest_NQR_line_MHz": 2.55}}}, "ground_state": {"method": "r²SCAN", "program": "our DFT code", "energy_above_hull_meV_per_atom": 0, "magnetic_order_without_4f_moments": "antiferromagnetic"}, "notes_on_the_results": {"notes": ["In 10²¹ V/m², Vzz comes out as +1.15 (asymmetry 0.47) at Tb. That isn't given as a value, since the 4f electrons are frozen as a round shell, which leaves out their own gradient.", "By Löwdin's projections, Al1's p orbital along the axis of Vzz holds 0.84 electrons, and the two across it 0.67 each on average; Al3's p orbital along the axis of Vzz holds 0.63 electrons, and the two across it 0.78 each on average; Al5's p orbital along the axis of Vzz holds 0.67 electrons, and the two across it 0.80 each on average. These counts move charge from anions to cations, so they compare only between sites with like neighbours, and to about 0.03 electron. In our tests an imbalance of under 0.2 electron followed the gradient poorly.", "At Fe, a coarser mesh of k-points may change the gradient by up to a quarter, or by 0.04 × 10²¹ V/m² where it is small.", "The remaining notes are on the crystal's structure and ground state.", "Only some starts reach its moments, and DFT often gives such a metal moments that the real one lacks, so this one's may not be real."]}, "run_times": {"this_property": ["Our DFT code, r²SCAN single point with electric field gradients, 3 runs (52 atoms, spin-polarised): from 2.0 min to 4.0 min (both of those: 72 k-points) on 16 vCPUs (AMD EPYC), summing to 8.9 min.", "Our DFT code, r²SCAN single point (52 atoms, 120 k-points, spin-polarised): 3.9 min on 16 vCPUs (AMD EPYC).", "Together these used 3.4 vCPU-hours."]}}